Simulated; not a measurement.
{"formula": "SrPt2Ge", "space_group": "Pnma", "property": "Bader charges", "method": {"name": "r²SCAN, with Bader's analysis of the density", "program": "our DFT code", "known_error": "In our tests on over 100 crystals, our DFT code's and VASP's mean charges of an element differed by 0.01 e in the median, and by about 0.3 e at most, in perchlorates, where our DFT code's match a calculation with all the electrons."}, "notes": ["A Bader charge is not an oxidation state: in a salt it's usually smaller, and in an alloy it also counts how the atoms share the space.", "Our own script averages the atoms' charges, and gives any maximum of the density on a bond between two like atoms of a non-metal or metalloid to those atoms.", "Electrons between the atoms, as in an electride, count as an atom's unless the density has a maximum there.", "The values leave out spin–orbit coupling."], "structure": {"cell": {"a": 7.714, "b": 6.969, "c": 5.92}, "sites": [["Sr", "4c", 0.0205, 0.25, 0.134], ["Pt", "8d", 0.1642, 0.0557, 0.5938], ["Ge", "4c", 0.3652, 0.25, 0.8633]], "relaxed_in": "r²SCAN", "starting_structure": "a calculated one from the Alexandria database"}, "values": {"mean_charges_e": {"Sr": 1.4, "Pt": -0.84, "Ge": 0.28}, "mean_basin_volumes_Å3": {"Sr": 17.0, "Pt": 23.6, "Ge": 15.4}}, "ground_state": {"method": "r²SCAN", "program": "our DFT code", "energy_above_hull_meV_per_atom": 69, "magnetic_order": "none"}, "run_times": {"this_property": ["Our DFT code, r²SCAN single point with Bader charges (16 atoms, 300 k-points): 33 s on 16 vCPUs (Intel Xeon)."]}}